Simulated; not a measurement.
{"material": "amorphous Er₂Mg₂O₅ on GaN", "family": "amorphous insulators on GaN and silicon carbide", "design": {"channel": "GaN", "host": "Mg", "guest": "Er", "share": 0.5, "nitrogen": 0}, "what": "one periodic stack of amorphous Er₂Mg₂O₅ and GaN(0001), with two interfaces", "formula": "Er26Ga120Mg26H18N120O74", "method": "Quenched from the melt with the learned potential PET-MAD, and partly relaxed in r²SCAN (our DFT code) with the channel's inner planes held. The barriers use this stack's line-up, HSE06 edges for the channel, and dielectric-dependent PBE0 edges for the vibrating glass. The channel is two mirrored halves, whose backs are capped with hydrogen and face each other across a gap.", "check_against_measurements": {"summary": "Barriers for holes were compared with 18 photoemission values from three groups, mostly of simple oxides on GaN. A change of insulator within one group's values was 0.63 eV off, against 1.03 eV for predicting no change, but among the metal oxides alone it was hardly better than predicting no change. Barriers for electrons failed the same check (1.6 eV off, no better than no change), and oxynitrides, the interface's own dipole and the other properties are unchecked.", "properties": {"barrier for holes": {"bar": "missed, with an error in a change of 0.63 eV, where 0.5 was allowed and predicting no change gives 1.03", "least_change_taken_as_resolved": "0.65 eV"}}, "failed": {"barrier for electrons": "an error in a change of 1.63 eV, against a bar of 0.50 and 1.60 for predicting no change"}}, "known_limit": "Against 12 measured cases on GaN and SiC, ten of this method's conduction edges were within about 0.8 eV, as often high as low. MgO's was about 3 eV too low, and that of an oxide of Al and Ti 1.5 eV too high. So a change in the barrier for electrons between insulators was no better than predicting none. Where our DFT code holds a lanthanide's 4f shell in the core, it uses pslibrary's PAW files with an added f projector. That projector was set by agreement with VASP, so a repeat in VASP isn't wholly independent.", "caveats": ["The learned potential treated Er as Y. DFT has Er with its 4f shell in the core, so the edges leave out any 4f levels.", "By our own rule, a cell is partly crystallised if its cations' strongest Bragg peak is over half a perfect crystal's. Glassy ones have 0.15 to 0.4 of it, and some lie between.", "The hybrid's gaps of these glasses can miss those of real films by about 2 eV either way. Silica's is 9.9 eV against a measured 8.9 (Afanas'ev and Stesmans, 2000), and MgO's barriers on GaN are 2.3 eV for holes and 0.1 for electrons, against a measured 1.2 and 2.8 (Supardan and colleagues, 2019)."], "against_photoemission": "This very pair wasn't compared. In the check's MgO on GaN, the insulator's conduction edge over the channel's valence edge is 2.91 eV below one group's measured value, and the barrier for holes is 1.12 eV above one group's measured value. This design may miss by another amount.", "quench_ps": 13.8, "partly_crystallised": false, "strongest_bragg_peak_of_the_cations": 0.306, "barriers_ev": {"electrons": 1.189, "holes": 1.348}, "r2scan_gap_at_one_k_point_ev": 2.363, "largest_force_left_ev_angstrom": 0.046, "structure_from_learned_potential": {"lattice_angstrom": [[9.567, 5.524, 0.0], [-9.567, 5.524, 0.0], [0.0, 0.0, 47.032]], "sites_fractional": [["Ga", 0.0027, 0.4999, 0.5977], ["Ga", 0.1664, 0.8304, 0.5975], ["Ga", 0.0096, 0.9971, 0.5965], ["Ga", 0.1679, 0.3309, 0.5981], ["Ga", 0.3326, 0.6668, 0.5981], ["Ga", 0.3363, 0.1662, 0.5978], ["Ga", 0.5016, 0.498, 0.5976], ["Ga", 0.6612, 0.8234, 0.5962], ["Ga", 0.5015, 0.9956, 0.5944], ["Ga", 0.669, 0.3382, 0.595], ["Ga", 0.8337, 0.6641, 0.5972], ["Ga", 0.8418, 0.1693, 0.594], ["N", 0.1683, 0.6663, 0.5833], ["N", 0.3338, 0.9984, 0.5833], ["N", 0.1702, 0.1664, 0.5834], ["N", 0.3345, 0.4999, 0.5843], ["N", 0.4995, 0.8283, 0.5824], ["N", 0.499, 0.3318, 0.5827], ["N", 0.667, 0.662, 0.5827], ["N", 0.8355, 0.9943, 0.5846], ["N", 0.6702, 0.1673, 0.5831], ["N", 0.8378, 0.5011, 0.5825], ["N", 0.0011, 0.8294, 0.5828], ["N", 0.0064, 0.336, 0.5824], ["Ga", 0.1671, 0.6666, 0.5419], ["Ga", 0.3326, 0.9998, 0.5416], ["Ga", 0.1675, 0.1672, 0.5417], ["Ga", 0.3336, 0.5002, 0.5423], ["Ga", 0.4995, 0.8318, 0.541], ["Ga", 0.4993, 0.3331, 0.5414], ["Ga", 0.6667, 0.6653, 0.5414], ["Ga", 0.8336, 0.9983, 0.5417], ["Ga", 0.6672, 0.1672, 0.5411], ["Ga", 0.8348, 0.5008, 0.5413], ["Ga", 0.0002, 0.8324, 0.5414], ["Ga", 0.0019, 0.3349, 0.5412], ["N", 0.0, 0.5, 0.5277], ["N", 0.1667, 0.8333, 0.5277], ["N", 0.0, 0.0, 0.5277], ["N", 0.1667, 0.3333, 0.5277], ["N", 0.3333, 0.6667, 0.5277], ["N", 0.3333, 0.1667, 0.5277], ["N", 0.5, 0.5, 0.5277], ["N", 0.6667, 0.8333, 0.5277], ["N", 0.5, 0.0, 0.5277], ["N", 0.6667, 0.3333, 0.5277], ["N", 0.8333, 0.6667, 0.5277], ["N", 0.8333, 0.1667, 0.5277], ["Ga", 0.0, 0.5, 0.4861], ["Ga", 0.1667, 0.8333, 0.4861], ["Ga", 0.0, 0.0, 0.4861], ["Ga", 0.1667, 0.3333, 0.4861], ["Ga", 0.3333, 0.6667, 0.4861], ["Ga", 0.3333, 0.1667, 0.4861], ["Ga", 0.5, 0.5, 0.4861], ["Ga", 0.6667, 0.8333, 0.4861], ["Ga", 0.5, 0.0, 0.4861], ["Ga", 0.6667, 0.3333, 0.4861], ["Ga", 0.8333, 0.6667, 0.4861], ["Ga", 0.8333, 0.1667, 0.4861], ["N", 0.1667, 0.6667, 0.4725], ["N", 0.3333, 1.0, 0.4725], ["N", 0.1667, 0.1667, 0.4725], ["N", 0.3333, 0.5, 0.4725], ["N", 0.5, 0.8333, 0.4725], ["N", 0.5, 0.3333, 0.4725], ["N", 0.6667, 0.6667, 0.4725], ["N", 0.8333, 1.0, 0.4725], ["N", 0.6667, 0.1667, 0.4725], ["N", 0.8333, 0.5, 0.4725], ["N", 0.0, 0.8333, 0.4725], ["N", 1.0, 0.3333, 0.4725], ["Ga", 0.1667, 0.6667, 0.4309], ["Ga", 0.3333, 1.0, 0.4309], ["Ga", 0.1667, 0.1667, 0.4309], ["Ga", 0.3333, 0.5, 0.4309], ["Ga", 0.5, 0.8333, 0.4309], ["Ga", 0.5, 0.3333, 0.4309], ["Ga", 0.6667, 0.6667, 0.4309], ["Ga", 0.8333, 1.0, 0.4309], ["Ga", 0.6667, 0.1667, 0.4309], ["Ga", 0.8333, 0.5, 0.4309], ["Ga", 0.0, 0.8333, 0.4309], ["Ga", 1.0, 0.3333, 0.4309], ["N", 0.0, 0.5, 0.4173], ["N", 0.1667, 0.8333, 0.4173], ["N", 0.0, 0.0, 0.4173], ["N", 0.1667, 0.3333, 0.4173], ["N", 0.3333, 0.6667, 0.4173], ["N", 0.3333, 0.1667, 0.4173], ["N", 0.5, 0.5, 0.4173], ["N", 0.6667, 0.8333, 0.4173], ["N", 0.5, 0.0, 0.4173], ["N", 0.6667, 0.3333, 0.4173], ["N", 0.8333, 0.6667, 0.4173], ["N", 0.8333, 0.1667, 0.4173], ["Ga", 0.0, 0.5, 0.3757], ["Ga", 0.1667, 0.8333, 0.3757], ["Ga", 0.0, 0.0, 0.3757], ["Ga", 0.1667, 0.3333, 0.3757], ["Ga", 0.3333, 0.6667, 0.3757], ["Ga", 0.3333, 0.1667, 0.3757], ["Ga", 0.5, 0.5, 0.3757], ["Ga", 0.6667, 0.8333, 0.3757], ["Ga", 0.5, 0.0, 0.3757], ["Ga", 0.6667, 0.3333, 0.3757], ["Ga", 0.8333, 0.6667, 0.3757], ["Ga", 0.8333, 0.1667, 0.3757], ["N", 0.1667, 0.6667, 0.3621], ["N", 0.3333, 1.0, 0.3621], ["N", 0.1667, 0.1667, 0.3621], ["N", 0.3333, 0.5, 0.3621], ["N", 0.5, 0.8333, 0.3621], ["N", 0.5, 0.3333, 0.3621], ["N", 0.6667, 0.6667, 0.3621], ["N", 0.8333, 1.0, 0.3621], ["N", 0.6667, 0.1667, 0.3621], ["N", 0.8333, 0.5, 0.3621], ["N", 0.0, 0.8333, 0.3621], ["N", 1.0, 0.3333, 0.3621], ["H", 0.3333, 1.0, 0.3404], ["H", 0.1667, 0.1667, 0.3404], ["H", 0.3333, 0.5, 0.3404], ["H", 0.5, 0.8333, 0.3404], ["H", 0.6667, 0.6667, 0.3404], ["H", 0.6667, 0.1667, 0.3404], ["H", 0.8333, 0.5, 0.3404], ["H", 0.0, 0.8333, 0.3404], ["H", 1.0, 0.3333, 0.3404], ["Ga", 0.9956, 0.4981, 0.9988], ["Ga", 0.1689, 0.8346, 0.0019], ["Ga", 0.9996, 0.002, 0.0011], ["Ga", 0.1665, 0.3327, 0.9981], ["Ga", 0.3352, 0.6648, 0.0005], ["Ga", 0.3296, 0.1707, 0.0003], ["Ga", 0.4998, 0.4961, 0.0001], ["Ga", 0.6626, 0.8271, 0.9996], ["Ga", 0.5034, 0.9968, 0.9995], ["Ga", 0.6569, 0.3237, 0.0003], ["Ga", 0.833, 0.6688, 0.9994], ["Ga", 0.8353, 0.1708, 0.0024], ["N", 0.1649, 0.6639, 0.013], ["N", 0.3373, 0.0031, 0.0129], ["N", 0.1629, 0.1678, 0.0143], ["N", 0.332, 0.4971, 0.0135], ["N", 0.4997, 0.831, 0.0139], ["N", 0.4971, 0.3305, 0.0146], ["N", 0.6671, 0.6651, 0.0138], ["N", 0.8297, 0.9975, 0.0135], ["N", 0.6649, 0.1631, 0.0146], ["N", 0.8282, 0.4974, 0.0122], ["N", 0.9999, 0.8337, 0.0136], ["N", 0.0035, 0.3378, 0.0136], ["Ga", 0.1663, 0.6656, 0.055], ["Ga", 0.3347, 0.0013, 0.0549], ["Ga", 0.1663, 0.1674, 0.0554], ["Ga", 0.3329, 0.4991, 0.0549], ["Ga", 0.5002, 0.8332, 0.0553], ["Ga", 0.4997, 0.3332, 0.0555], ["Ga", 0.6667, 0.6665, 0.0551], ["Ga", 0.8324, 0.9992, 0.0552], ["Ga", 0.666, 0.1661, 0.0556], ["Ga", 0.8327, 0.4996, 0.0545], ["Ga", 0.9996, 0.8332, 0.0554], ["Ga", 0.0016, 0.3347, 0.0551], ["N", 0.0, 0.5, 0.0688], ["N", 0.1667, 0.8333, 0.0688], ["N", 0.0, 0.0, 0.0688], ["N", 0.1667, 0.3333, 0.0688], ["N", 0.3333, 0.6667, 0.0688], ["N", 0.3333, 0.1667, 0.0688], ["N", 0.5, 0.5, 0.0688], ["N", 0.6667, 0.8333, 0.0688], ["N", 0.5, 0.0, 0.0688], ["N", 0.6667, 0.3333, 0.0688], ["N", 0.8333, 0.6667, 0.0688], ["N", 0.8333, 0.1667, 0.0688], ["Ga", 0.0, 0.5, 0.1104], ["Ga", 0.1667, 0.8333, 0.1104], ["Ga", 0.0, 0.0, 0.1104], ["Ga", 0.1667, 0.3333, 0.1104], ["Ga", 0.3333, 0.6667, 0.1104], ["Ga", 0.3333, 0.1667, 0.1104], ["Ga", 0.5, 0.5, 0.1104], ["Ga", 0.6667, 0.8333, 0.1104], ["Ga", 0.5, 0.0, 0.1104], ["Ga", 0.6667, 0.3333, 0.1104], ["Ga", 0.8333, 0.6667, 0.1104], ["Ga", 0.8333, 0.1667, 0.1104], ["N", 0.1667, 0.6667, 0.1241], ["N", 0.3333, 1.0, 0.1241], ["N", 0.1667, 0.1667, 0.1241], ["N", 0.3333, 0.5, 0.1241], ["N", 0.5, 0.8333, 0.1241], ["N", 0.5, 0.3333, 0.1241], ["N", 0.6667, 0.6667, 0.1241], ["N", 0.8333, 1.0, 0.1241], ["N", 0.6667, 0.1667, 0.1241], ["N", 0.8333, 0.5, 0.1241], ["N", 0.0, 0.8333, 0.1241], ["N", 1.0, 0.3333, 0.1241], ["Ga", 0.1667, 0.6667, 0.1657], ["Ga", 0.3333, 1.0, 0.1657], ["Ga", 0.1667, 0.1667, 0.1657], ["Ga", 0.3333, 0.5, 0.1657], ["Ga", 0.5, 0.8333, 0.1657], ["Ga", 0.5, 0.3333, 0.1657], ["Ga", 0.6667, 0.6667, 0.1657], ["Ga", 0.8333, 1.0, 0.1657], ["Ga", 0.6667, 0.1667, 0.1657], ["Ga", 0.8333, 0.5, 0.1657], ["Ga", 0.0, 0.8333, 0.1657], ["Ga", 1.0, 0.3333, 0.1657], ["N", 0.0, 0.5, 0.1793], ["N", 0.1667, 0.8333, 0.1793], ["N", 0.0, 0.0, 0.1793], ["N", 0.1667, 0.3333, 0.1793], ["N", 0.3333, 0.6667, 0.1793], ["N", 0.3333, 0.1667, 0.1793], ["N", 0.5, 0.5, 0.1793], ["N", 0.6667, 0.8333, 0.1793], ["N", 0.5, 0.0, 0.1793], ["N", 0.6667, 0.3333, 0.1793], ["N", 0.8333, 0.6667, 0.1793], ["N", 0.8333, 0.1667, 0.1793], ["Ga", 0.0, 0.5, 0.2209], ["Ga", 0.1667, 0.8333, 0.2209], ["Ga", 0.0, 0.0, 0.2209], ["Ga", 0.1667, 0.3333, 0.2209], ["Ga", 0.3333, 0.6667, 0.2209], ["Ga", 0.3333, 0.1667, 0.2209], ["Ga", 0.5, 0.5, 0.2209], ["Ga", 0.6667, 0.8333, 0.2209], ["Ga", 0.5, 0.0, 0.2209], ["Ga", 0.6667, 0.3333, 0.2209], ["Ga", 0.8333, 0.6667, 0.2209], ["Ga", 0.8333, 0.1667, 0.2209], ["N", 0.1667, 0.6667, 0.2345], ["N", 0.3333, 1.0, 0.2345], ["N", 0.1667, 0.1667, 0.2345], ["N", 0.3333, 0.5, 0.2345], ["N", 0.5, 0.8333, 0.2345], ["N", 0.5, 0.3333, 0.2345], ["N", 0.6667, 0.6667, 0.2345], ["N", 0.8333, 1.0, 0.2345], ["N", 0.6667, 0.1667, 0.2345], ["N", 0.8333, 0.5, 0.2345], ["N", 0.0, 0.8333, 0.2345], ["N", 1.0, 0.3333, 0.2345], ["H", 0.3333, 1.0, 0.2562], ["H", 0.1667, 0.1667, 0.2562], ["H", 0.3333, 0.5, 0.2562], ["H", 0.5, 0.8333, 0.2562], ["H", 0.6667, 0.6667, 0.2562], ["H", 0.6667, 0.1667, 0.2562], ["H", 0.8333, 0.5, 0.2562], ["H", 0.0, 0.8333, 0.2562], ["H", 1.0, 0.3333, 0.2562], ["O", 0.1665, 0.8328, 0.637], ["O", 0.3335, 0.8677, 0.6852], ["O", 0.5313, 0.2809, 0.8], ["O", 0.1427, 0.6841, 0.7871], ["O", 0.8523, 0.6196, 0.7998], ["Mg", 0.5314, 0.6902, 0.7355], ["Mg", 0.6785, 0.4565, 0.8143], ["Er", 0.5802, 0.6149, 0.8742], ["O", 0.348, 0.339, 0.6871], ["O", 0.506, 0.9875, 0.6335], ["O", 0.3608, 0.4992, 0.8613], ["O", 0.6933, 0.5546, 0.9059], ["Er", 0.5514, 0.9179, 0.8343], ["Mg", 0.6815, 0.1589, 0.9412], ["O", 0.3739, 0.9865, 0.8353], ["O", 0.1697, 0.3338, 0.9581], ["O", 0.694, 0.8658, 0.7474], ["Er", 0.7288, 0.0374, 0.7771], ["O", 0.2665, 0.016, 0.7781], ["O", 0.1495, 0.4849, 0.6868], ["O", 0.7197, 0.1257, 0.855], ["O", 0.9725, 0.1493, 0.8436], ["Mg", 0.3702, 0.0376, 0.7081], ["O", 0.5138, 0.9915, 0.9595], ["Mg", 0.1144, 0.9954, 0.7468], ["O", 0.2652, 0.3094, 0.7447], ["O", 0.66, 0.4937, 0.6865], ["O", 0.3057, 0.1724, 0.9619], ["Mg", 0.1603, 0.6725, 0.6596], ["O", 0.7999, 0.3198, 0.9121], ["Er", 0.7508, 0.7431, 0.7826], ["Er", 0.8317, 0.0326, 0.8771], ["Er", 0.2482, 0.6228, 0.8701], ["O", 0.1194, 0.7321, 0.862], ["Er", 0.843, 0.0244, 0.7177], ["O", 0.3439, 0.6673, 0.961], ["O", 0.9431, 0.8018, 0.7514], ["Er", 0.3267, 0.1565, 0.8165], ["Mg", 0.0176, 0.8553, 0.9457], ["O", 0.6979, 0.0125, 0.6818], ["Mg", 0.6742, 0.2393, 0.7116], ["O", 0.2518, 0.3154, 0.8126], ["Er", 0.6807, 0.177, 0.6529], ["Mg", 0.2179, 0.5977, 0.7623], ["Er", 0.2623, 0.9564, 0.8761], ["O", 0.8301, 0.6624, 0.6364], ["Er", 0.496, 0.8337, 0.6688], ["O", 0.9828, 0.0747, 0.7558], ["O", 0.7312, 0.0323, 0.9177], ["Mg", 0.8359, 0.5001, 0.6569], ["Er", 0.8233, 0.6568, 0.7151], ["O", 0.4926, 0.6619, 0.6932], ["Mg", 0.6677, 0.6501, 0.6591], ["O", 0.4762, 0.1143, 0.9008], ["Er", 0.9967, 0.3242, 0.9294], ["Mg", 0.9915, 0.4955, 0.7055], ["O", 0.1558, 0.977, 0.9167], ["Er", 0.1792, 0.1449, 0.6692], ["O", 0.8459, 0.1811, 0.9635], ["O", 0.5039, 0.4967, 0.962], ["O", 0.1733, 0.5071, 0.9114], ["O", 0.6322, 0.5851, 0.746], ["Er", 0.1823, 0.6726, 0.9386], ["Mg", 0.3065, 0.8688, 0.7993], ["O", 0.0247, 0.9869, 0.6366], ["O", 0.1715, 0.8389, 0.9625], ["Mg", 0.8252, 0.0055, 0.9503], ["Er", 0.7773, 0.4747, 0.938], ["O", 0.6694, 0.8239, 0.9598], ["Er", 0.8382, 0.9828, 0.6521], ["O", 0.0036, 0.4993, 0.6368], ["O", 0.9914, 0.003, 0.9612], ["O", 0.7065, 0.8865, 0.8089], ["O", 0.6288, 0.834, 0.8727], ["Mg", 0.5125, 0.3354, 0.659], ["Er", 0.4694, 0.377, 0.7271], ["O", 0.6719, 0.3512, 0.6341], ["O", 0.328, 0.6729, 0.638], ["Mg", 0.647, 0.6484, 0.9408], ["O", 0.8918, 0.5125, 0.7393], ["Er", 0.1715, 0.2808, 0.8613], ["O", 0.3972, 0.6219, 0.7677], ["O", 0.9868, 0.6516, 0.6838], ["O", 0.8946, 0.2592, 0.7921], ["O", 0.5051, 0.4957, 0.637], ["O", 0.0134, 0.1787, 0.6881], ["Mg", 0.3474, 0.5031, 0.9424], ["Er", 0.4007, 0.549, 0.8122], ["Mg", 0.8889, 0.3496, 0.7571], ["O", 0.6032, 0.583, 0.8237], ["O", 0.639, 0.293, 0.9616], ["O", 0.6508, 0.8061, 0.6361], ["O", 0.5148, 0.1644, 0.6801], ["Er", 0.5278, 0.841, 0.9238], ["O", 0.1889, 0.0279, 0.7061], ["Er", 0.9953, 0.5893, 0.8302], ["O", 0.4929, 0.6356, 0.9151], ["Mg", 0.1472, 0.1478, 0.9372], ["Mg", 0.9932, 0.8057, 0.6579], ["O", 0.3277, 0.8131, 0.9055], ["Mg", 0.1561, 0.3439, 0.7149], ["Mg", 0.9783, 0.6642, 0.768], ["O", 0.8414, 0.8313, 0.685], ["O", 0.9852, 0.5018, 0.9583], ["O", 0.8613, 0.1762, 0.6334], ["Er", 0.1036, 0.2662, 0.7774], ["O", 0.3669, 0.7182, 0.8293], ["O", 0.5067, 0.2005, 0.7346], ["Mg", 0.0064, 0.3359, 0.6585], ["O", 0.0737, 0.4494, 0.8456], ["O", 0.3439, 0.1621, 0.6374], ["Er", 0.6601, 0.2594, 0.8758], ["O", 0.256, 0.1423, 0.8599], ["Mg", 0.8966, 0.2724, 0.8335], ["Er", 0.335, 0.5003, 0.6618], ["Mg", 0.3475, 0.991, 0.6513], ["O", 0.8344, 0.3405, 0.6831], ["O", 0.0846, 0.4182, 0.7462], ["O", 0.7699, 0.1707, 0.7373], ["O", 0.518, 0.9849, 0.788], ["O", 0.1653, 0.3229, 0.6376], ["O", 0.7858, 0.4129, 0.8427], ["Er", 0.3582, 0.0407, 0.9401], ["O", 0.0391, 0.1796, 0.9046], ["Mg", 0.4845, 0.131, 0.7724], ["O", 0.8408, 0.6835, 0.9589]]}, "structure_after_r2scan": {"lattice_angstrom": [[9.567, 5.524, 0.0], [-9.567, 5.524, 0.0], [0.0, 0.0, 47.032]], "sites_fractional": [["Ga", 0.0008, 0.4996, 0.5974], ["Ga", 0.1651, 0.8308, 0.5977], ["Ga", 0.0069, 0.9977, 0.5971], ["Ga", 0.1667, 0.3312, 0.5984], ["Ga", 0.3319, 0.6678, 0.5982], ["Ga", 0.3347, 0.1667, 0.5982], ["Ga", 0.5006, 0.4986, 0.5979], ["Ga", 0.6616, 0.8257, 0.5967], ["Ga", 0.501, 0.9972, 0.5952], ["Ga", 0.6681, 0.337, 0.5955], ["Ga", 0.8324, 0.6638, 0.597], ["Ga", 0.8391, 0.1685, 0.5949], ["N", 0.1673, 0.6667, 0.5834], ["N", 0.3329, 0.9992, 0.5837], ["N", 0.1687, 0.1665, 0.5837], ["N", 0.3334, 0.5004, 0.5846], ["N", 0.4991, 0.8298, 0.5828], ["N", 0.4984, 0.3323, 0.5832], ["N", 0.6658, 0.6632, 0.583], ["N", 0.8346, 0.9955, 0.5844], ["N", 0.669, 0.1672, 0.5831], ["N", 0.8359, 0.5005, 0.5825], ["N", 0.0001, 0.8305, 0.5831], ["N", 0.0044, 0.335, 0.5828], ["Ga", 0.1669, 0.6669, 0.5419], ["Ga", 0.3326, 1.0, 0.5419], ["Ga", 0.1672, 0.1672, 0.5419], ["Ga", 0.3333, 0.5002, 0.5424], ["Ga", 0.4994, 0.8321, 0.5414], ["Ga", 0.4992, 0.3332, 0.5417], ["Ga", 0.6665, 0.6657, 0.5416], ["Ga", 0.8336, 0.9988, 0.5419], ["Ga", 0.667, 0.1671, 0.5413], ["Ga", 0.8343, 0.5006, 0.5414], ["Ga", 0.0001, 0.8327, 0.5417], ["Ga", 0.0016, 0.3346, 0.5415], ["N", 0.0, 0.5, 0.5277], ["N", 0.1667, 0.8333, 0.5277], ["N", 0.0, 0.0, 0.5277], ["N", 0.1667, 0.3333, 0.5277], ["N", 0.3333, 0.6667, 0.5277], ["N", 0.3333, 0.1667, 0.5277], ["N", 0.5, 0.5, 0.5277], ["N", 0.6667, 0.8333, 0.5277], ["N", 0.5, 0.0, 0.5277], ["N", 0.6667, 0.3333, 0.5277], ["N", 0.8333, 0.6667, 0.5277], ["N", 0.8333, 0.1667, 0.5277], ["Ga", 0.0, 0.5, 0.4861], ["Ga", 0.1667, 0.8333, 0.4861], ["Ga", 0.0, 0.0, 0.4861], ["Ga", 0.1667, 0.3333, 0.4861], ["Ga", 0.3333, 0.6667, 0.4861], ["Ga", 0.3333, 0.1667, 0.4861], ["Ga", 0.5, 0.5, 0.4861], ["Ga", 0.6667, 0.8333, 0.4861], ["Ga", 0.5, 0.0, 0.4861], ["Ga", 0.6667, 0.3333, 0.4861], ["Ga", 0.8333, 0.6667, 0.4861], ["Ga", 0.8333, 0.1667, 0.4861], ["N", 0.1667, 0.6667, 0.4725], ["N", 0.3333, 1.0, 0.4725], ["N", 0.1667, 0.1667, 0.4725], ["N", 0.3333, 0.5, 0.4725], ["N", 0.5, 0.8333, 0.4725], ["N", 0.5, 0.3333, 0.4725], ["N", 0.6667, 0.6667, 0.4725], ["N", 0.8333, 1.0, 0.4725], ["N", 0.6667, 0.1667, 0.4725], ["N", 0.8333, 0.5, 0.4725], ["N", 0.0, 0.8333, 0.4725], ["N", 1.0, 0.3333, 0.4725], ["Ga", 0.1667, 0.6667, 0.4309], ["Ga", 0.3333, 1.0, 0.4309], ["Ga", 0.1667, 0.1667, 0.4309], ["Ga", 0.3333, 0.5, 0.4309], ["Ga", 0.5, 0.8333, 0.4309], ["Ga", 0.5, 0.3333, 0.4309], ["Ga", 0.6667, 0.6667, 0.4309], ["Ga", 0.8333, 1.0, 0.4309], ["Ga", 0.6667, 0.1667, 0.4309], ["Ga", 0.8333, 0.5, 0.4309], ["Ga", 0.0, 0.8333, 0.4309], ["Ga", 1.0, 0.3333, 0.4309], ["N", 0.0, 0.5, 0.4173], ["N", 0.1667, 0.8333, 0.4173], ["N", 0.0, 0.0, 0.4173], ["N", 0.1667, 0.3333, 0.4173], ["N", 0.3333, 0.6667, 0.4173], ["N", 0.3333, 0.1667, 0.4173], ["N", 0.5, 0.5, 0.4173], ["N", 0.6667, 0.8333, 0.4173], ["N", 0.5, 0.0, 0.4173], ["N", 0.6667, 0.3333, 0.4173], ["N", 0.8333, 0.6667, 0.4173], ["N", 0.8333, 0.1667, 0.4173], ["Ga", 0.0, 0.5, 0.3757], ["Ga", 0.1667, 0.8333, 0.3757], ["Ga", 0.0, 0.0, 0.3757], ["Ga", 0.1667, 0.3333, 0.3757], ["Ga", 0.3333, 0.6667, 0.3757], ["Ga", 0.3333, 0.1667, 0.3757], ["Ga", 0.5, 0.5, 0.3757], ["Ga", 0.6667, 0.8333, 0.3757], ["Ga", 0.5, 0.0, 0.3757], ["Ga", 0.6667, 0.3333, 0.3757], ["Ga", 0.8333, 0.6667, 0.3757], ["Ga", 0.8333, 0.1667, 0.3757], ["N", 0.1667, 0.6667, 0.3621], ["N", 0.3333, 1.0, 0.3621], ["N", 0.1667, 0.1667, 0.3621], ["N", 0.3333, 0.5, 0.3621], ["N", 0.5, 0.8333, 0.3621], ["N", 0.5, 0.3333, 0.3621], ["N", 0.6667, 0.6667, 0.3621], ["N", 0.8333, 1.0, 0.3621], ["N", 0.6667, 0.1667, 0.3621], ["N", 0.8333, 0.5, 0.3621], ["N", 0.0, 0.8333, 0.3621], ["N", 1.0, 0.3333, 0.3621], ["H", 0.3333, 1.0, 0.3404], ["H", 0.1667, 0.1667, 0.3404], ["H", 0.3333, 0.5, 0.3404], ["H", 0.5, 0.8333, 0.3404], ["H", 0.6667, 0.6667, 0.3404], ["H", 0.6667, 0.1667, 0.3404], ["H", 0.8333, 0.5, 0.3404], ["H", 0.0, 0.8333, 0.3404], ["H", 1.0, 0.3333, 0.3404], ["Ga", 0.9958, 0.5009, 0.9982], ["Ga", 0.1693, 0.8369, 0.0013], ["Ga", 0.9996, 0.0043, 0.0007], ["Ga", 0.1668, 0.3352, 0.9977], ["Ga", 0.3355, 0.6678, 0.0002], ["Ga", 0.3302, 0.1718, 0.9992], ["Ga", 0.4989, 0.4982, 0.9995], ["Ga", 0.6632, 0.8298, 0.9991], ["Ga", 0.5026, 0.0002, 0.9989], ["Ga", 0.6596, 0.3292, 0.9997], ["Ga", 0.8329, 0.6702, 0.999], ["Ga", 0.8357, 0.1735, 0.0018], ["N", 0.1652, 0.6661, 0.0127], ["N", 0.337, 0.0048, 0.0128], ["N", 0.164, 0.1702, 0.0137], ["N", 0.3318, 0.4997, 0.0132], ["N", 0.5004, 0.8344, 0.0134], ["N", 0.4975, 0.3326, 0.014], ["N", 0.6671, 0.6673, 0.0134], ["N", 0.8301, 0.0003, 0.0132], ["N", 0.6655, 0.1665, 0.0139], ["N", 0.8301, 0.5007, 0.0122], ["N", 0.0001, 0.8359, 0.0132], ["N", 0.0038, 0.3403, 0.0132], ["Ga", 0.1662, 0.6658, 0.0548], ["Ga", 0.3347, 0.0016, 0.0547], ["Ga", 0.1667, 0.1679, 0.055], ["Ga", 0.3328, 0.4994, 0.0547], ["Ga", 0.5004, 0.8338, 0.055], ["Ga", 0.4996, 0.3333, 0.0551], ["Ga", 0.6667, 0.6667, 0.0548], ["Ga", 0.8325, 0.9995, 0.055], ["Ga", 0.666, 0.1665, 0.0552], ["Ga", 0.833, 0.5001, 0.0544], ["Ga", 0.9995, 0.8334, 0.0551], ["Ga", 0.0018, 0.3352, 0.0548], ["N", 0.0, 0.5, 0.0688], ["N", 0.1667, 0.8333, 0.0688], ["N", 0.0, 0.0, 0.0688], ["N", 0.1667, 0.3333, 0.0688], ["N", 0.3333, 0.6667, 0.0688], ["N", 0.3333, 0.1667, 0.0688], ["N", 0.5, 0.5, 0.0688], ["N", 0.6667, 0.8333, 0.0688], ["N", 0.5, 0.0, 0.0688], ["N", 0.6667, 0.3333, 0.0688], ["N", 0.8333, 0.6667, 0.0688], ["N", 0.8333, 0.1667, 0.0688], ["Ga", 0.0, 0.5, 0.1104], ["Ga", 0.1667, 0.8333, 0.1104], ["Ga", 0.0, 0.0, 0.1104], ["Ga", 0.1667, 0.3333, 0.1104], ["Ga", 0.3333, 0.6667, 0.1104], ["Ga", 0.3333, 0.1667, 0.1104], ["Ga", 0.5, 0.5, 0.1104], ["Ga", 0.6667, 0.8333, 0.1104], ["Ga", 0.5, 0.0, 0.1104], ["Ga", 0.6667, 0.3333, 0.1104], ["Ga", 0.8333, 0.6667, 0.1104], ["Ga", 0.8333, 0.1667, 0.1104], ["N", 0.1667, 0.6667, 0.1241], ["N", 0.3333, 1.0, 0.1241], ["N", 0.1667, 0.1667, 0.1241], ["N", 0.3333, 0.5, 0.1241], ["N", 0.5, 0.8333, 0.1241], ["N", 0.5, 0.3333, 0.1241], ["N", 0.6667, 0.6667, 0.1241], ["N", 0.8333, 1.0, 0.1241], ["N", 0.6667, 0.1667, 0.1241], ["N", 0.8333, 0.5, 0.1241], ["N", 0.0, 0.8333, 0.1241], ["N", 1.0, 0.3333, 0.1241], ["Ga", 0.1667, 0.6667, 0.1657], ["Ga", 0.3333, 1.0, 0.1657], ["Ga", 0.1667, 0.1667, 0.1657], ["Ga", 0.3333, 0.5, 0.1657], ["Ga", 0.5, 0.8333, 0.1657], ["Ga", 0.5, 0.3333, 0.1657], ["Ga", 0.6667, 0.6667, 0.1657], ["Ga", 0.8333, 1.0, 0.1657], ["Ga", 0.6667, 0.1667, 0.1657], ["Ga", 0.8333, 0.5, 0.1657], ["Ga", 0.0, 0.8333, 0.1657], ["Ga", 1.0, 0.3333, 0.1657], ["N", 0.0, 0.5, 0.1793], ["N", 0.1667, 0.8333, 0.1793], ["N", 0.0, 0.0, 0.1793], ["N", 0.1667, 0.3333, 0.1793], ["N", 0.3333, 0.6667, 0.1793], ["N", 0.3333, 0.1667, 0.1793], ["N", 0.5, 0.5, 0.1793], ["N", 0.6667, 0.8333, 0.1793], ["N", 0.5, 0.0, 0.1793], ["N", 0.6667, 0.3333, 0.1793], ["N", 0.8333, 0.6667, 0.1793], ["N", 0.8333, 0.1667, 0.1793], ["Ga", 0.0, 0.5, 0.2209], ["Ga", 0.1667, 0.8333, 0.2209], ["Ga", 0.0, 0.0, 0.2209], ["Ga", 0.1667, 0.3333, 0.2209], ["Ga", 0.3333, 0.6667, 0.2209], ["Ga", 0.3333, 0.1667, 0.2209], ["Ga", 0.5, 0.5, 0.2209], ["Ga", 0.6667, 0.8333, 0.2209], ["Ga", 0.5, 0.0, 0.2209], ["Ga", 0.6667, 0.3333, 0.2209], ["Ga", 0.8333, 0.6667, 0.2209], ["Ga", 0.8333, 0.1667, 0.2209], ["N", 0.1667, 0.6667, 0.2345], ["N", 0.3333, 1.0, 0.2345], ["N", 0.1667, 0.1667, 0.2345], ["N", 0.3333, 0.5, 0.2345], ["N", 0.5, 0.8333, 0.2345], ["N", 0.5, 0.3333, 0.2345], ["N", 0.6667, 0.6667, 0.2345], ["N", 0.8333, 1.0, 0.2345], ["N", 0.6667, 0.1667, 0.2345], ["N", 0.8333, 0.5, 0.2345], ["N", 0.0, 0.8333, 0.2345], ["N", 1.0, 0.3333, 0.2345], ["H", 0.3333, 1.0, 0.2562], ["H", 0.1667, 0.1667, 0.2562], ["H", 0.3333, 0.5, 0.2562], ["H", 0.5, 0.8333, 0.2562], ["H", 0.6667, 0.6667, 0.2562], ["H", 0.6667, 0.1667, 0.2562], ["H", 0.8333, 0.5, 0.2562], ["H", 0.0, 0.8333, 0.2562], ["H", 1.0, 0.3333, 0.2562], ["O", 0.1636, 0.8324, 0.6373], ["O", 0.3399, 0.879, 0.6862], ["O", 0.5228, 0.2862, 0.8021], ["O", 0.1348, 0.6883, 0.7877], ["O", 0.8465, 0.628, 0.8005], ["Mg", 0.5258, 0.7003, 0.7358], ["Mg", 0.674, 0.4626, 0.8154], ["Er", 0.5739, 0.6212, 0.874], ["O", 0.3343, 0.3437, 0.6883], ["O", 0.5041, 0.9927, 0.6344], ["O", 0.3537, 0.5006, 0.8615], ["O", 0.6916, 0.5618, 0.9052], ["Er", 0.5484, 0.9212, 0.8336], ["Mg", 0.6825, 0.1663, 0.9412], ["O", 0.3679, 0.9922, 0.8349], ["O", 0.1679, 0.337, 0.9576], ["O", 0.6904, 0.8778, 0.7473], ["Er", 0.7266, 0.0434, 0.7778], ["O", 0.2624, 0.0227, 0.778], ["O", 0.1458, 0.4874, 0.686], ["O", 0.7086, 0.1259, 0.855], ["O", 0.9641, 0.1612, 0.8443], ["Mg", 0.3706, 0.0495, 0.7089], ["O", 0.5111, 0.9993, 0.9587], ["Mg", 0.1033, 0.0001, 0.7458], ["O", 0.2617, 0.3208, 0.7455], ["O", 0.653, 0.4908, 0.688], ["O", 0.3051, 0.1674, 0.9608], ["Mg", 0.1538, 0.6682, 0.6594], ["O", 0.7999, 0.3237, 0.9107], ["Er", 0.7429, 0.7469, 0.7818], ["Er", 0.8228, 0.0396, 0.8767], ["Er", 0.2431, 0.6261, 0.8696], ["O", 0.1187, 0.737, 0.8618], ["Er", 0.8313, 0.0474, 0.7188], ["O", 0.3426, 0.6732, 0.9606], ["O", 0.9323, 0.8058, 0.7513], ["Er", 0.3168, 0.1584, 0.8161], ["Mg", 0.0163, 0.857, 0.9453], ["O", 0.6909, 0.0099, 0.6823], ["Mg", 0.6724, 0.2698, 0.7125], ["O", 0.243, 0.3177, 0.8129], ["Er", 0.6772, 0.1756, 0.6555], ["Mg", 0.2124, 0.6021, 0.7633], ["Er", 0.2566, 0.9606, 0.8749], ["O", 0.8277, 0.6596, 0.636], ["Er", 0.4915, 0.8351, 0.6686], ["O", 0.9772, 0.0874, 0.7554], ["O", 0.7227, 0.0338, 0.9172], ["Mg", 0.8347, 0.5, 0.6568], ["Er", 0.8163, 0.6601, 0.7149], ["O", 0.4828, 0.6639, 0.6933], ["Mg", 0.6677, 0.6532, 0.659], ["O", 0.466, 0.1227, 0.8985], ["Er", 0.9977, 0.33, 0.9292], ["Mg", 0.9898, 0.4986, 0.7064], ["O", 0.1511, 0.9769, 0.9157], ["Er", 0.1753, 0.1505, 0.669], ["O", 0.8472, 0.1851, 0.9627], ["O", 0.4985, 0.5014, 0.9614], ["O", 0.1714, 0.5124, 0.9111], ["O", 0.627, 0.5944, 0.7457], ["Er", 0.1826, 0.6762, 0.9382], ["Mg", 0.3018, 0.8769, 0.7992], ["O", 0.02, 0.9901, 0.6372], ["O", 0.171, 0.8403, 0.9618], ["Mg", 0.8245, 0.0095, 0.9489], ["Er", 0.7826, 0.4824, 0.9358], ["O", 0.6677, 0.8285, 0.9592], ["Er", 0.8357, 0.9828, 0.6546], ["O", 0.0007, 0.4991, 0.6364], ["O", 0.9894, 0.0047, 0.9608], ["O", 0.7002, 0.8899, 0.8081], ["O", 0.6295, 0.839, 0.8712], ["Mg", 0.5115, 0.3372, 0.6592], ["Er", 0.4627, 0.3885, 0.7272], ["O", 0.6706, 0.3471, 0.6346], ["O", 0.3273, 0.6754, 0.6382], ["Mg", 0.6441, 0.6507, 0.9401], ["O", 0.8803, 0.5146, 0.7393], ["Er", 0.1641, 0.2809, 0.8606], ["O", 0.3917, 0.6267, 0.7692], ["O", 0.982, 0.6516, 0.6842], ["O", 0.892, 0.2643, 0.792], ["O", 0.5019, 0.4976, 0.6375], ["O", 0.0044, 0.1753, 0.688], ["Mg", 0.3443, 0.5082, 0.9414], ["Er", 0.3936, 0.5502, 0.8134], ["Mg", 0.8827, 0.3559, 0.7578], ["O", 0.5949, 0.587, 0.8244], ["O", 0.6514, 0.3097, 0.9608], ["O", 0.6517, 0.8121, 0.6365], ["O", 0.5147, 0.175, 0.6812], ["Er", 0.5238, 0.845, 0.9244], ["O", 0.187, 0.0356, 0.7054], ["Er", 0.9927, 0.5974, 0.8302], ["O", 0.4909, 0.6433, 0.9145], ["Mg", 0.1454, 0.1497, 0.9366], ["Mg", 0.9885, 0.8054, 0.6581], ["O", 0.3261, 0.8226, 0.9066], ["Mg", 0.1561, 0.3492, 0.7143], ["Mg", 0.9693, 0.6691, 0.7682], ["O", 0.8337, 0.8206, 0.6836], ["O", 0.9861, 0.506, 0.9574], ["O", 0.8531, 0.1723, 0.6343], ["Er", 0.0999, 0.2756, 0.7769], ["O", 0.3669, 0.7218, 0.8304], ["O", 0.5019, 0.2183, 0.7357], ["Mg", 0.0029, 0.3366, 0.6583], ["O", 0.0743, 0.4633, 0.8442], ["O", 0.3389, 0.1639, 0.638], ["Er", 0.6564, 0.2617, 0.8754], ["O", 0.2335, 0.1333, 0.8583], ["Mg", 0.8903, 0.2842, 0.8334], ["Er", 0.3329, 0.5043, 0.6619], ["Mg", 0.3433, 0.9931, 0.6522], ["O", 0.8329, 0.3432, 0.6837], ["O", 0.078, 0.4251, 0.7455], ["O", 0.7577, 0.18, 0.7379], ["O", 0.519, 0.9948, 0.7885], ["O", 0.1644, 0.3255, 0.6379], ["O", 0.7864, 0.4137, 0.8422], ["Er", 0.3515, 0.0356, 0.9375], ["O", 0.032, 0.1826, 0.9045], ["Mg", 0.4847, 0.1428, 0.7732], ["O", 0.839, 0.6829, 0.9584]]}, "definitions": "The barrier for holes is the channel's valence edge less the insulator's, and that for electrons is the insulator's conduction edge less the channel's. By our own rule, the glass's valence edge passes over one filled level for every 20 anions, which in oxides usually puts it 0.2 to 0.7 eV under the highest, and with nitrogen can put it further. Its conduction edge passes over up to as many empty levels that are spread over fewer than ten atoms.", "run_times": ["r²SCAN and HSE06 on the channel's crystal in our DFT code (4 atoms): 11 s on 16 vCPUs (Intel Xeon).", "melt, quench and vibrations of the glass with PET-MAD, 6 runs (108 atoms): 2,392 to 3,002 s each on 4 vCPUs (AMD EPYC).", "r²SCAN relaxation of the glass in our DFT code, 6 runs (108 atoms): 88 to 420 s each on 16 vCPUs (AMD EPYC, Intel Xeon).", "levels of the glass in our DFT code, once with HSE06 and twice with dielectric-dependent PBE0, 6 runs (108 atoms): 273 to 500 s each on 16 vCPUs (AMD EPYC, Intel Xeon).", "melt and quench of the insulator on the channel with PET-MAD, 10 runs (294 atoms): 1,045 to 2,207 s each on 16 vCPUs (AMD EPYC).", "r²SCAN relaxation of the stack in our DFT code, 10 runs (384 atoms): 454 to 1,208 s each on 16 vCPUs (AMD EPYC, Intel Xeon)."]}